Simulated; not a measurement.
{"formula": "Y3Rh2Sn", "space_group": "P4/mmm", "property": "optical response and colour of a metal", "method": {"name": "r²SCAN", "program": "dft", "known_error": "In our tests on 21 metals, its reflectance near 633 nm missed the measured one by 4 percentage points in the median, but by 19 to 28 in copper, TiN and AuAl₂, and in an earlier test by 38 in VN."}, "notes": ["The spectrum is that of independent particles, without local fields or spin–orbit coupling. The free electrons' damping isn't calculated, but taken as 0.1 eV. The transitions between bands are smeared by 0.1 eV, and their lifetimes, which would smooth peaks and dips, are left out.", "A reflectance is a flat surface's at normal incidence, and the colour is that of its mirror reflection in daylight. They and ε are means over polarisations. The film is free-standing and has that mean ε, and the sunlight is AM1.5G. The sphere is far smaller than the wavelength, and a value for a range is a mean over photon energy.", "The lowest plasmon is taken as the first energy at which ε₁ rises through zero with an ε₂ under 2, or under 5 if that zero is sharp. The strongest peak of energy loss can lie far higher. Over 8 eV ε₁ often grazes zero, so the plasmon can be many eV wide, and another zero could have counted. Its energy hasn't been tested against measurement."], "structure": {"cell": {"a": 3.406, "c": 11.471}, "sites": [["Y", "1a", 0, 0, 0], ["Y", "2g", 0, 0, 0.3008], ["Rh", "2h", 0.5, 0.5, 0.1534], ["Sn", "1d", 0.5, 0.5, 0.5]], "relaxed_in": "r²SCAN", "starting_structure": "a calculated one from the Alexandria database"}, "values": {"unscreened_plasma_energy_of_free_electrons_eV": 4.4, "least_unscreened_plasma_energy_over_polarisations_eV": 4.13, "polarisation_of_plasmon_and_onset": "none, as they are those of the mean ε", "lowest_plasmon_eV": 12.12, "interband_onset_eV": null, "reflectance_percent": {"450 nm": 46, "550 nm": 51, "633 nm": 48, "650 nm": 48}, "permittivity_at_633_nm": {"ε1": 0.94, "ε2": 15}, "interband_ε2": {"0.5 eV": 35, "0.75 eV": 35, "1 eV": 33, "1.25 eV": 30, "1.5 eV": 20, "2 eV": 15, "3 eV": 13, "5 eV": 8.5}, "colour_CIELAB": {"L*": 76, "a*": -3, "b*": 3, "C*": 4}, "sunlight_absorbed_by_an_opaque_piece_percent": 43, "daylight_through_a_10_nm_film_percent": 28, "width_of_hyperbolic_range_eV": 0.0, "absorption_of_a_small_sphere_in_water_um2_per_um3": {"400 to 700 nm": 17, "700 to 1350 nm": 6.3}, "mean_interband_ε2_from_800_to_2500_nm": 31}, "ground_state": {"method": "r²SCAN", "program": "dft", "energy_above_hull_meV_per_atom": 73, "magnetic_order": "none"}, "notes_on_the_results": {"notes": ["The free electrons' plasma energy is 4.40 eV (4.5 across c and 4.1 along c). The mean ε₁ first rises through zero at 1.90 eV, but with an ε₂ of 15 that is too damped to count as a plasmon. The lowest zero that is sharp, or has little loss, is the plasmon at 12.12 eV.", "Up to 8 eV, the mean ε₂ of the transitions between bands has a local peak of 13 at 4.1 eV. It is already over 1 at 0.3 eV, the lowest energy that is looked at, so no onset is given. A clear window, in which it stays under 1 just above the plasmon, is looked for only where the plasmon lies under 5 eV.", "At 633 nm, depending on the polarisation, it reflects 49% across c and 46% along c, a contrast of 3 points.", "The absorption of a small sphere of it in water has no strong, clear peak between 0.5 and 5 eV, but rises to 66 μm² per μm³ by 5 eV. The sphere's plasmon needs ε₁ near −3.5 and a small ε₂.", "From 2.44 eV to 3.38 eV, ε₁ is negative for one polarisation and positive for another, and that is the widest of several such stretches. But to count as hyperbolic it has to be larger in size than ε₂ in both, and no such range is 0.05 eV wide. Within that stretch it comes nearest at 2.49 eV, where ε is −1.1 + 15i across c and 0.89 + 11i along c."]}, "run_times": {"this_property": ["r²SCAN single point with independent-particle optics (6 atoms, 486 k-points, 106 bands, k·p interpolation between the k-points): 54 s on 4 vCPUs (AMD EPYC)."]}}